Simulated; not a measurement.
{"formula": "Hf6NiSb2", "space_group": "P-62m", "property": "relaxed structure and formation energy", "method": {"name": "r²SCAN", "program": "dft", "known_error": "On compounds other than oxides and halides in our tests, it missed measured formation enthalpies by 0.06 eV per atom and volumes by 1.6% on average. Its competing phases and elements may have used one too. Put on one zero, their energies agreed within 0.13 meV per atom in nine of ten, but about one magnetic run in fifty ended in another state."}, "notes": ["A learned potential took the relaxation's first steps, and DFT finished it. No distortion of lower symmetry was looked for, except any that an order of spins or orbitals brings, so the crystal may be unstable against one.", "The values with spin–orbit coupling rest on a further run, with no atom moved. All the others leave it out.", "The hull is built from a list of measured and predicted phases of these elements, in the same method. Most of those were relaxed by a learned potential and then loosely by DFT, which in a few left the potential's cell as it was.", "In our tests the cohesive energies of 22 transition metals missed by 0.4 eV per atom on average, and a compound carries its elements' errors in proportion.", "The states at the Fermi level are averaged over about 0.1 eV.", "A label such as Hf1 counts that element's sites, in the structure's order.", "The formation energy is relative to hcp Hf, ferromagnetic fcc Ni and rhombohedral Sb.", "Our list of phases has no other structure of this formula, so none was compared."], "structure": {"cell": {"a": 7.676, "c": 3.614}, "sites": [["Hf", "3f", 0.3988, 0, 0], ["Hf", "3g", 0.7604, 0, 0.5], ["Ni", "1a", 0, 0, 0], ["Sb", "2d", "1/3", "2/3", 0.5]], "relaxed_in": "r²SCAN", "before_relaxation": {"source": "a calculated one from the Materials Project", "space_group": "P-62m", "cell": {"a": 7.658, "c": 3.614}, "sites": [["Hf", "3f", 0.3983, 0, 0], ["Hf", "3g", 0.7607, 0, 0.5], ["Ni", "1a", 0, 0, 0], ["Sb", "2d", "1/3", "2/3", 0.5]]}}, "values": {"formation_energy_eV_per_atom": -0.55, "energy_above_hull_meV_per_atom": 0, "cohesive_energy_eV_per_atom": 5.87, "band_gap_eV": 0.0, "states_at_fermi_level_per_eV_per_atom": 0.54, "unenhanced_sommerfeld_coefficient_mJ_per_K2_per_mol_of_atoms": 1.28, "density_g_per_cm3": 12.36, "volume_Å3_per_atom": 20.49, "magnetic_order": "none", "formation_energy_with_spin_orbit_eV_per_atom": -0.553, "band_gap_with_spin_orbit_eV": 0.0, "states_at_fermi_level_with_spin_orbit_per_eV_per_atom": 0.54, "dimensions_of_bonding": 3, "is_polar": false, "nearest_neighbours_Å": {"Hf–Ni": 2.58, "Hf–Sb": 2.96}, "neighbours": {"Hf1": "4 Sb at 2.96 Å, 1 Ni at 3.06 Å and 8 Hf (4 at 3.22, 2 at 3.31 and 2 at 3.61 Å)", "Hf2": "2 Ni at 2.58 Å (89° apart), 2 Sb at 2.98 Å and 10 Hf at 3.19 to 3.61 Å", "Ni": "9 Hf (6 at 2.58 and 3 at 3.06 Å)", "Sb": "9 Hf (6 at 2.96 and 3 at 2.98 Å)"}, "shortest_distances_of_other_pairs_Å": {"Ni–Ni": 3.61, "Sb–Sb": 3.61}, "lowest_mixture_of_other_formulas": [{"formula": "Hf3Sb", "space_group": "I-4", "share_of_atoms": 0.518, "formation_energy_eV_per_atom": -0.439, "structure_is_from": "the Materials Project"}, {"formula": "Hf10NiSb5", "space_group": "I422", "share_of_atoms": 0.296, "formation_energy_eV_per_atom": -0.552, "structure_is_from": "the Materials Project"}, {"formula": "HfNi", "space_group": "Cmcm", "share_of_atoms": 0.185, "formation_energy_eV_per_atom": -0.5, "structure_is_from": "the Materials Project"}], "energy_above_that_mixture_meV_per_atom": -67}, "notes_on_the_results": {"notes": ["The relaxed crystal is itself among the listed phases, one from the Materials Project, and the Materials Project or the COD lists a sample in its space group.", "No lower state came from starting with parallel spins."]}, "run_times": {"relaxation_and_ground_state": ["r²SCAN single point, 5 runs (9 atoms): from 22 s (63 k-points, spin-polarised) to 52 s (686 k-points) on 4 vCPUs (AMD EPYC), summing to 2.9 min.", "r²SCAN relaxation (9 atoms, 250 k-points, 5 steps): 51 s on 4 vCPUs (AMD EPYC).", "r²SCAN relaxation (9 atoms, 686 k-points, 4 steps): 23 s on 16 vCPUs (AMD EPYC).", "r²SCAN single point with band energies (9 atoms, 275 k-points, bands at 132 k-points): 17 s on 16 vCPUs (AMD EPYC).", "r²SCAN single point with density of states (9 atoms, 128 k-points, 1,024-point k-mesh for the density of states): 40 s on 4 vCPUs (AMD EPYC).", "r²SCAN+SOC single point with density of states (9 atoms, 128 k-points, 1,024-point k-mesh for the density of states): 52 s on 16 vCPUs (AMD EPYC).", "Together these used 42 vCPU-minutes."]}}